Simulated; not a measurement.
{"series": "Exchange of hydroxide, oxide or water for C₂H₅NO₂, to give Zr(IV) with 2 × glycinate, at a net charge of q", "what_changes": "the net charge q, by protons", "about": "These values are gathered from the members' own records, and the series may have further members that aren't given here. A pair of members is compared in the methods that have both. The methods disagree on it if two put it in opposite orders, each by more than any stated margin, and it's otherwise too close to tell if one is within that margin. Signs are counted likewise. A percentage is null where the mean size is within the margin. Agreement between methods doesn't show that they're right.", "quantities": [{"quantity": "log₁₀ K of exchange, with 12 outer waters", "methods_and_checks": ["Single points in def2-TZVPD and SMD water, with any CCSD(T) in a local approximation (DLPNO) and near its basis limit, on B3LYP-D4's structures and vibrations of the lowest forms that a learned potential proposed, at 25 °C. Any CCSD(T) has ωB97M-V's outer waters. All methods share their arrangements, which scatter by about 6 kJ/mol a solute, so small differences between members may be chance. We found too few measured constants of this sort to check it. As a rough guide, this is the check of our binding constants. Against 553 binding constants that were measured, or follow from measured constants, ωB97M-V's values with 12 outer waters were 2.5 powers of ten off on average (50% of their mean size), with a mean error of +1.8."], "members": [{"member": "q = +2", "note": "[Zr(C₂H₅NO₂)(OH)₂(H₂O)₄]²⁺ + C₂H₅NO₂ ⇌ [Zr(C₂H₄NO₂)(C₂H₅NO₂)(OH)(H₂O)₃]²⁺ + 2 H₂O.", "ωB97M-V": 4.4, "PBE0-D3(BJ)": 6.6, "r²SCAN-D4": 3.7}, {"member": "q = 0", "note": "[Zr(C₂H₄NO₂)(OH)₃(H₂O)] + C₂H₅NO₂ ⇌ [Zr(C₂H₄NO₂)₂(OH)₂(H₂O)₂].", "ωB97M-V": 5.2, "PBE0-D3(BJ)": 1.8, "r²SCAN-D4": 3.1}], "agreement": {"margin": 0.5, "all methods": {"on_each_member's_sign": {"agree": 2, "disagree": 0}, "on_each_pair's_order": {"agree": 0, "disagree": 1}}, "PBE0-D3(BJ) against ωB97M-V": {"on_each_member's_sign": {"agree": 2, "disagree": 0}, "on_each_pair's_order": {"agree": 0, "disagree": 1}, "mean_difference": -0.6, "mean_absolute_difference_as_percent_of_the_mean_size": 58.3, "mean_absolute_difference_in_changes_between_members_as_percent_of_their_mean_size": 700.0}, "r²SCAN-D4 against ωB97M-V": {"on_each_member's_sign": {"agree": 2, "disagree": 0}, "on_each_pair's_order": {"agree": 0, "disagree": 1}, "mean_difference": -1.4, "mean_absolute_difference_as_percent_of_the_mean_size": 29.2, "mean_absolute_difference_in_changes_between_members_as_percent_of_their_mean_size": 175.0}}}, {"quantity": "log₁₀ K of exchange, with no outer waters", "methods_and_checks": ["Single points in def2-TZVPD and SMD water, with any CCSD(T) in a local approximation (DLPNO) and near its basis limit, on B3LYP-D4's structures and vibrations of the lowest forms that a learned potential proposed, at 25 °C. Each species' form was chosen by ωB97M-V, allowing for outer waters, and so needn't be its lowest without them, or in another method. We found too few measured constants of this sort to check it. As a rough guide, this is the check of our binding constants. Against 553 binding constants that were measured, or follow from measured constants, ωB97M-V's values with no outer waters were 9.3 powers of ten off on average (185% of their mean size), with a mean error of +9.3."], "members": [{"member": "q = +2", "note": "[Zr(C₂H₅NO₂)(OH)₂(H₂O)₄]²⁺ + C₂H₅NO₂ ⇌ [Zr(C₂H₄NO₂)(C₂H₅NO₂)(OH)(H₂O)₃]²⁺ + 2 H₂O.", "ωB97M-V": 4.7, "PBE0-D3(BJ)": 6.8, "r²SCAN-D4": 3.6, "LC-ωPBE-D3(BJ)": 6.5}, {"member": "q = 0", "note": "[Zr(C₂H₄NO₂)(OH)₃(H₂O)] + C₂H₅NO₂ ⇌ [Zr(C₂H₄NO₂)₂(OH)₂(H₂O)] + H₂O.", "ωB97M-V": 3.6, "PBE0-D3(BJ)": 2.8, "r²SCAN-D4": 2.4, "LC-ωPBE-D3(BJ)": 3.2, "CCSD(T)": 3.8}], "agreement": {"margin": 0.5, "all methods": {"on_each_member's_sign": {"agree": 2, "disagree": 0}, "on_each_pair's_order": {"agree": 1, "disagree": 0}}, "PBE0-D3(BJ) against ωB97M-V": {"on_each_member's_sign": {"agree": 2, "disagree": 0}, "on_each_pair's_order": {"agree": 1, "disagree": 0}, "mean_difference": 0.65, "mean_absolute_difference_as_percent_of_the_mean_size": 34.9, "mean_absolute_difference_in_changes_between_members_as_percent_of_their_mean_size": 263.6}, "r²SCAN-D4 against ωB97M-V": {"on_each_member's_sign": {"agree": 2, "disagree": 0}, "on_each_pair's_order": {"agree": 1, "disagree": 0}, "mean_difference": -1.15, "mean_absolute_difference_as_percent_of_the_mean_size": 27.7, "mean_absolute_difference_in_changes_between_members_as_percent_of_their_mean_size": 9.1}, "LC-ωPBE-D3(BJ) against ωB97M-V": {"on_each_member's_sign": {"agree": 2, "disagree": 0}, "on_each_pair's_order": {"agree": 1, "disagree": 0}, "mean_difference": 0.7, "mean_absolute_difference_as_percent_of_the_mean_size": 26.5, "mean_absolute_difference_in_changes_between_members_as_percent_of_their_mean_size": 200.0}}}, {"quantity": "the product's shortest bond from the centre to that ligand, in Å", "methods_and_checks": ["B3LYP-D4 in C-PCM water, with no outer waters. Each species' form was chosen by ωB97M-V, allowing for outer waters, and so needn't be its lowest without them, or in another method."], "members": [{"member": "q = +2", "note": "In [Zr(C₂H₄NO₂)(C₂H₅NO₂)(OH)(H₂O)₃]²⁺.", "B3LYP-D4": 2.12}, {"member": "q = 0", "note": "In [Zr(C₂H₄NO₂)₂(OH)₂(H₂O)].", "B3LYP-D4": 2.157}]}]}